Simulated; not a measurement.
{"fragment": "SiH2I", "formula": "SiH2I", "face": "NiSi₂(111)", "about": "Part of a network of reactions for the thermal atomic layer deposition of NiSi2 on itself. The slab was cut from the crystal at rev-vdW-DF2's lattice (a = 5.437 Å), and is 10.9 Å thick, with its lowest 50% of atoms held and Si outermost. In rev-vdW-DF2 it had the lowest surface energy of 18 endings of 9 low-index faces that aren't polar, each in its smallest cell, at chemical potentials midway between those of the film's equilibria with its two neighbouring solids. In rev-vdW-DF2's tests of this slab with Cl, CO and an adatom, a finer k-mesh than the energies' moved an energy of adsorption by up to 0.02 eV (2.5%), a wider cell (where the site was the same) by 0.009 eV (1.1%), and more held layers by 0.01 eV (1.2%), where the percentages are of those energies' mean size.", "method": "Plane-wave PAW DFT. rev-vdW-DF2 made the structures and vibrations, from starts that learned potentials proposed, and r²SCAN+rVV10, optB88-vdW and RPBE are single points on those structures. optB88-vdW is close kin to rev-vdW-DF2, so their agreement shows little, and RPBE has no dispersion, so it binds large fragments too weakly. A star marks what is adsorbed. Each fragment is alone in its cell on a clean face, where a film that grows is crowded and rough. Energies are electronic, with no zero-point energy unless they say so. The slab is Ni36Si72, with its lowest 54 atoms held, in a cell of 1.15 nm² by 27.5 Å, with a dipole correction. Its k-mesh is 2×2 shifted for structures and 3×3 shifted for energies, which are extrapolated from a Gaussian smearing of 0.2 eV. Each energy had a search for lower electronic states. rev-vdW-DF2's also tested for a magnet, and the other methods have spin only where it found one. Free molecules and solids were relaxed in rev-vdW-DF2 too, in cells and meshes of their own, and each method has one cutoff for them and the slab. Atoms count as bonded within 1.22 times the sum of their covalent radii plus 0.1 Å, and hollows of different stacking aren't told apart. Wavenumbers are with the slab held still, so by the reduced mass the stretch of a bond to one of its atoms is too low, by up to about half where that atom is much the lighter.", "search": "The learned potential PET-MAD relaxed 40 starts, which were made by docking it at random sites. It then tried 16 changes to the lowest. Another learned potential relaxed 96 more starts. DFT relaxed 3 of the proposed structures.", "known_errors": ["Against 9 binding energies of H, O and small molecules on Ru, Rh and Ir, derived from measurements, the mean absolute error was 0.33 eV (29% of the mean size) in rev-vdW-DF2, 0.49 (43%) in r²SCAN+rVV10, 0.33 (29%) in optB88-vdW and 0.29 (25%) in RPBE. In rev-vdW-DF2, all of them were too strong. RPBE's error is mostly that of NH₃ and two alkanes, which it binds too weakly or not at all. In rev-vdW-DF2, 7 differences between them of over 0.2 eV (0.61 on average) were 25% off, and 100% had the right sign. So rev-vdW-DF2 missed our pass mark (0.2 eV and 25%, with differences under 50% off and 85% right in sign). Trends between faces are barely tested. No measured case had a halogen, a precursor or a large ligand, or was on Mo or a compound.", "A random 75 early fragments were searched again, about three times as hard and from another seed. In rev-vdW-DF2 that found a state over 0.1 eV lower (3% of a mean formation energy) in 6 of them, by at most 0.8 eV. The larger ones among them had had about 50 to 65 starts on PET-MAD, where later ones have 112."], "first_starts_that_became_something_else_on_PET-MAD": {"SiH2* + I*": 6, "SiH* + H* + I*": 1}, "formation_energy_eV": {"reaction": "SiH4(g) + HI(g) → SiH2I* + 1.5 H2(g)", "rev-vdW-DF2": -1.57, "r²SCAN+rVV10": -1.69, "optB88-vdW": -1.63, "RPBE": -0.93, "range": "0.76 eV, 52% of their mean size (0.12 eV without RPBE)", "signs": "agree"}, "in_rev-vdW-DF2": {"bonded": "Si to 1 Si", "bonds_to_the_slab_Å": {"Si1–Si(s)": [2.33]}, "own_bonds_Å": {"Si1–H2": 1.5, "Si1–H3": 1.5, "Si1–I4": 2.49}, "bader_charge_e": -0.03, "bader_charges_e": {"Si1": 1.73, "H2": -0.63, "H3": -0.63, "I4": -0.51}, "work_function_eV": {"clean": 4.74, "with_it": 4.8}, "largest_move_of_a_slab_atom_Å": 0.04, "wavenumbers_cm-1": "14 22 58 67 274 336 412 595 683 869 2119 2144", "poses_and_their_eV_above_it_on_the_structures_mesh": [["Si to 1 Si", 0.0], ["Si to 1 Ni and 1 Si", 0.45]], "structure_Å": "Si1 0.00 0.00 2.30; H2 -1.21 -0.72 2.80; H3 0.02 1.41 2.80; I4 1.99 -1.15 3.24; Si(s) 0.12 -0.07 -0.03"}, "run_times": ["a search for a fragment's poses with the learned potential PET-MAD (112 atoms): 158 s on 16 vCPUs (AMD EPYC).", "relaxations with a learned potential, and not DFT (112 atoms): 10 s on one shared H100.", "rev-vdW-DF2 relaxation of a slab, 4 runs (108 to 112 atoms): 33 to 307 s each on 16 vCPUs (AMD EPYC, Intel Xeon).", "rev-vdW-DF2 single point on a slab, with a search for lower electronic states, 3 runs (108 to 112 atoms): 26 to 305 s each on 16 vCPUs (AMD EPYC).", "r²SCAN+rVV10 single point on a slab, with a search for lower electronic states, 2 runs (108 to 112 atoms): 128 to 433 s each on 16 vCPUs (AMD EPYC, Intel Xeon).", "optB88-vdW single point on a slab, with a search for lower electronic states, 2 runs (108 to 112 atoms): 47 to 55 s each on 16 vCPUs (AMD EPYC).", "RPBE single point on a slab, with a search for lower electronic states, 2 runs (108 to 112 atoms): 45 to 51 s each on 16 vCPUs (AMD EPYC).", "rev-vdW-DF2 force constants of an adsorbate by finite differences in the DFT code (112 atoms): 1,237 s on 16 vCPUs (Intel Xeon)."]}